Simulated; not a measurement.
{"formula": "AuScS2", "space_group": "C2/c", "property": "electric field gradients and quadrupole couplings", "method": {"name": "r²SCAN", "program": "dft", "known_error": "These runs use's own PAW data, which differ from the ground state's."}, "notes": ["The gradients are for atoms at rest. Vzz is the tensor's principal value of largest size. A coupling is the size of eQVzz/h, for the isotope's tabulated quadrupole moment Q (Stone, IAEA, INDC(NDS)-0833, 2021).", "Spin–orbit coupling is left out, which can move the gradients at and beside Au. In our tests it moved some heavy elements' by next to nothing, and Bi's in Bi₂Se₃ by over half.", "The remaining notes are on the crystal's structure and ground state.", "The gap in r²SCAN is typically 20 to 30% too narrow, by our tests."], "structure": {"cell": {"a": 14.411, "b": 3.81, "c": 6.594, "beta": 105.76}, "sites": [["Au", "4a", 0, 0, 0], ["Sc", "4c", 0.25, 0.25, 0], ["S", "8f", 0.1519, 0.2444, 0.6105]], "relaxed_in": "r²SCAN", "starting_structure": "a calculated one from the Alexandria database"}, "values": {"sites": {"Au": {"Vzz_1e21_V_per_m2": -43.0, "asymmetry": 0.06, "Vzz_axis": "towards a neighbouring S", "isotope": "197Au", "quadrupole_coupling_size_MHz": 569, "highest_NQR_line_MHz": 284}, "Sc": {"Vzz_1e21_V_per_m2": 1.6, "asymmetry": 0.43, "isotope": "45Sc", "quadrupole_coupling_size_MHz": 8.53, "highest_NQR_line_MHz": 1.79}, "S": {"Vzz_1e21_V_per_m2": 7.34, "asymmetry": 0.09, "isotope": "33S", "quadrupole_coupling_size_MHz": 12.3, "highest_NQR_line_MHz": 6.16}}}, "ground_state": {"method": "r²SCAN", "program": "dft", "energy_above_hull_meV_per_atom": 43, "magnetic_order": "none"}, "notes_on_the_results": {"notes": ["Among the atoms of Au, Vzz lies along 2 different directions.", "By Löwdin's projections in the DFT code, Au's d orbitals hold 9.70 electrons, and dxy + dx²−y² − (dxz + dyz)/2 − dz² is +0.24, with z along the axis of Vzz. These counts move charge from anions to cations, so they compare only between sites with like neighbours, and to about 0.03 electron. A positive imbalance makes Vzz more positive, but uneven p orbitals, which aren't counted, often outweigh it.", "The gradient at Au is less sure than the known error says. Those of linear gold(I) were 11 to 38% too small, and those of square-planar gold(III) up to 1.9 mm/s off, most of all where the measured one is near zero."]}, "run_times": {"this_property": ["r²SCAN single point with electric field gradients (8 atoms, 240 k-points): 20 s on 4 vCPUs (Intel Xeon).", "r²SCAN single point (8 atoms, 240 k-points): 15 s on 4 vCPUs (AMD EPYC).", "Together these used 2.3 vCPU-minutes."]}}